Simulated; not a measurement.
{"formula": "YTiF7", "space_group": "P2_1/c", "property": "relaxed structure and formation energy", "method": {"name": "r²SCAN", "program": "dft", "known_error": "On oxides and halides in our tests, it missed measured formation enthalpies by 0.07 eV per atom and volumes by 1% on average. Its competing phases and elements may have used any of our builds. Put on one zero, their energies agreed within 0.13 meV per atom in nine of ten, but about one magnetic run in fifty ended in another state."}, "notes": ["A learned potential took the relaxation's first steps, and DFT finished it. No distortion of lower symmetry was looked for, except any that an order of spins or orbitals brings, so the crystal may be unstable against one.", "The hull is built from a list of measured and predicted phases of these elements, in the same method. Most of those were relaxed by a learned potential and then loosely by DFT, which in a few left the potential's cell as it was.", "In our tests the cohesive energies of 22 transition metals missed by 0.4 eV per atom on average, and a compound carries its elements' errors in proportion.", "A label such as F1 counts that element's sites, in the structure's order.", "The formation energy is relative to hcp Y (ferromagnetic in r²SCAN, unlike the real metal; the moments lower that metal by about 40 meV per Y atom), ω-Ti (lower in r²SCAN than its usual form) and F₂ molecules.", "Our list of phases has no other structure of this formula, so none was compared.", "The gap of a halide in r²SCAN is typically 25 to 35% too narrow, by our tests."], "structure": {"cell": {"a": 8.75, "b": 5.441, "c": 11.759, "beta": 117.89}, "sites": [["Y", "4e", 0.1874, 0.2405, 0.2648], ["Ti", "4e", 0.2744, 0.7436, 0.0437], ["F", "4e", 0.0335, 0.5961, 0.7282], ["F", "4e", 0.0346, 0.7386, 0.9486], ["F", "4e", 0.2576, 0.5466, 0.1696], ["F", "4e", 0.2702, 0.0179, 0.1374], ["F", "4e", 0.2807, 0.0441, 0.4568], ["F", "4e", 0.2902, 0.5553, 0.4218], ["F", "4e", 0.4847, 0.2291, 0.3622]], "relaxed_in": "r²SCAN", "before_relaxation": {"source": "a guess, made by putting other elements into another crystal's structure, and relaxing or resizing it with learned potentials", "space_group": "P2_1/c", "cell": {"a": 8.768, "b": 5.441, "c": 11.788, "beta": 118.03}, "sites": [["Y", "4e", 0.1851, 0.2406, 0.2632], ["Ti", "4e", 0.2767, 0.7441, 0.044], ["F", "4e", 0.0349, 0.6022, 0.7269], ["F", "4e", 0.0365, 0.7351, 0.9468], ["F", "4e", 0.2567, 0.5435, 0.167], ["F", "4e", 0.2686, 0.0157, 0.1377], ["F", "4e", 0.2852, 0.0376, 0.4548], ["F", "4e", 0.2892, 0.5486, 0.4229], ["F", "4e", 0.4834, 0.2325, 0.3602]]}}, "values": {"formation_energy_eV_per_atom": -4.048, "energy_above_hull_meV_per_atom": 0, "cohesive_energy_eV_per_atom": 5.71, "band_gap_eV": 4.95, "gap_is_direct": true, "least_direct_gap_eV": 4.95, "density_g_per_cm3": 3.62, "volume_Å3_per_atom": 13.74, "magnetic_order": "none", "dimensions_of_bonding": 3, "is_polar": false, "nearest_neighbours_Å": {"Ti–F": 1.86, "Y–F": 2.16}, "neighbours": {"Y": "8 F at 2.16 to 2.37 Å", "Ti": "6 F at 1.86 to 1.89 Å [TiF₆ octahedron]", "F1": "2 Y at 2.16 and 2.19 Å (144° apart)", "F2, F3, F4, F5, F6 and F7": "1 Ti at 1.86 to 1.89 Å and 1 Y at 2.25 to 2.37 Å"}, "shortest_distances_of_other_pairs_Å": {"Y–Ti": 3.97}, "lowest_mixture_of_other_formulas": [{"formula": "TiF4", "space_group": "Pnma", "share_of_atoms": 0.556, "formation_energy_eV_per_atom": -3.623, "structure_is_from": "the Materials Project"}, {"formula": "YF3", "space_group": "Pnma", "share_of_atoms": 0.444, "formation_energy_eV_per_atom": -4.486, "structure_is_from": "the Materials Project"}], "energy_above_that_mixture_meV_per_atom": -41}, "notes_on_the_results": {"notes": ["Through its 8 F, Y shares corners with 2 Y and 6 Ti. Through its 6 F, Ti shares corners with 6 Y.", "The relaxed crystal is itself among the listed phases, one built by analogy with a form of YPtF₇.", "No moments survive from a start with parallel spins.", "The band gap is direct, at Γ. The conduction bands are as low at the zone-boundary point k = (0.5, 0, 0), to within 0.01 eV. Here k is in the reciprocal axes of the conventional cell."]}, "run_times": {"relaxation_and_ground_state": ["The learned potential PET-MAD, first guess at the structure, which DFT may not use (36 atoms): 13 s on 4 vCPUs (AMD EPYC).", "r²SCAN single point, 2 runs (36 atoms): 14 s (24 k-points, spin-polarised) and 17 s (96 k-points) on 16 vCPUs (AMD EPYC).", "r²SCAN relaxation (36 atoms, 24 k-points, 6 steps): 14 s on 16 vCPUs (AMD EPYC).", "r²SCAN single point with band energies, 2 runs (36 atoms, 24 k-points): 13 s (bands at 25 k-points) and 32 s (bands at 79 k-points) on 16 vCPUs (AMD EPYC).", "Together these used 25 vCPU-minutes."]}}